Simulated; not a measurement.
{"material": "amorphous Si₇₅Al₂₅ oxynitride with 51% N", "nominal_atomic_percent": {"Al": 10.02, "N": 30.55, "O": 29.35, "Si": 30.07}, "how_its_cells_were_made": "The learned potential PET-MAD-S 1.6 cooled 6 melts of about 99 atoms (starting temperature 3700 to 4300 K) at 82 to 94 K/ps, with its pressure corrected to DFT's, to 45% of their starting temperature, and then to 300 K in a few ps. VASP, in r²SCAN+rVV10 without spin, then relaxed each glass's atoms and volume at 0 K. Springs kept the hot anions from pairing. So fast a quench leaves more disorder than a real glass has, and the composition may really crystallise or unmix.", "cell": "Number 6 of 6. One cell's values scatter about the glass's.", "atoms_in_the_cell": {"Al": 11, "N": 31, "O": 30, "Si": 30}, "structure": {"method": "A learned potential's quench, last relaxed in r²SCAN+rVV10 by our DFT code.", "cubic_cell_side_angstrom": 10.472, "positions_angstrom": {"Al": [[9.14, 1.44, 10.11], [8.61, 1.28, 5.65], [8.55, 0.89, 2.66], [9.28, 8.9, 6.89], [3.97, 0.08, 2.78], [0.97, 0.4, 6.44], [1.63, 2.49, 9.1], [1.05, 1.05, 1.24], [9.32, 4.3, 0.02], [8.32, 8.16, 1.69], [2.93, 5.16, 7.7]], "N": [[0.55, 4.29, 7.23], [4.81, 9.73, 6.73], [0.92, 10.06, 0.1], [0.1, 5.56, 9.94], [1.22, 4.98, 1.85], [10.12, 2.85, 9.44], [1.83, 9.23, 6.36], [4.57, 6.98, 6.66], [9.1, 4.21, 1.88], [1.72, 6.58, 7.96], [3.76, 1.08, 8.84], [6.69, 6.84, 8.77], [7.6, 4.23, 9.6], [8.07, 9.61, 2.85], [0.03, 8.62, 8.32], [6.92, 7.25, 2.6], [6.8, 5.22, 6.89], [2.86, 4.94, 5.78], [3.38, 0.03, 0.99], [2.24, 2.42, 0.35], [5.44, 5.77, 4.5], [7.33, 1.45, 9.96], [5.1, 2.49, 0.52], [2.23, 7.6, 0.74], [2.92, 8.99, 8.91], [5.7, 9.6, 9.21], [6.79, 0.85, 5.45], [6.18, 4.4, 2.25], [2.94, 5.23, 0.15], [3.47, 7.74, 4.63], [0.41, 3.96, 4.25]], "O": [[4.28, 6.36, 2.25], [0.63, 6.3, 5.43], [0.82, 8.44, 3.94], [9.82, 6.43, 3.21], [7.23, 8.8, 0.27], [0.82, 1.54, 7.82], [9.71, 0.03, 6.23], [7.6, 9.38, 7.26], [5.66, 2.83, 8.28], [4.27, 1.87, 6.21], [8.88, 2.54, 6.82], [3.58, 3.6, 2.41], [9.67, 1.21, 1.29], [9.47, 1.59, 4.08], [9.14, 6.02, 7.88], [2.8, 10.18, 3.97], [7.92, 4.55, 4.27], [4.86, 1.72, 3.42], [9.64, 8.04, 0.56], [7.38, 2.22, 2.67], [5.31, 9.52, 2.82], [1.29, 1.72, 5.38], [5.97, 3.34, 5.13], [6.21, 8.67, 5.04], [4.49, 5.22, 8.44], [4.83, 7.45, 0.06], [2.91, 3.33, 8.13], [1.3, 1.77, 2.77], [8.88, 10.18, 9.57], [9.13, 7.92, 5.46]], "Si": [[2.42, 9.23, 0.12], [2.19, 8.88, 4.69], [6.09, 8.02, 9.79], [3.75, 1.46, 0.08], [4.23, 9.93, 8.37], [5.45, 1.87, 5.05], [5.76, 6.01, 2.83], [7.7, 5.46, 8.35], [2.5, 3.98, 1.26], [10.14, 9.09, 9.91], [10.16, 2.86, 7.69], [7.16, 10.26, 9.78], [6.63, 4.79, 5.27], [10.34, 4.89, 2.86], [1.38, 6.05, 0.47], [5.54, 6.12, 7.68], [0.25, 5.76, 8.25], [7.71, 3.83, 2.76], [3.91, 6.13, 5.22], [0.56, 2.26, 4.09], [4.21, 2.36, 7.77], [6.48, 9.88, 6.25], [10.26, 7.31, 4.51], [4.62, 8.36, 5.74], [3.68, 6.63, 0.79], [1.68, 8.29, 7.83], [6.64, 8.81, 3.32], [6.43, 2.89, 9.73], [5.1, 3.06, 2.16], [1.15, 4.77, 5.6]]}}, "density": {"method": "The volume that VASP's r²SCAN+rVV10 gave after the learned potential's quench.", "known_error": "It was 4% from the measured density (root mean square) in 45 oxide glasses and dense films.", "g_per_cm3": 2.97}, "thermal_conductivity": {"method": "Calculated by the harmonic theory of Allen and Feldman, in r²SCAN+rVV10 without spin, by our plane-wave PAW DFT code. That relaxed the cell's atoms again at its volume, to 0.003 eV/Å, and found its force constants by perturbation theory, at 500 eV and Γ. They were interpolated to 4×4×4 wavevectors, with the long-ranged forces of the Born charges. A mode's diffusivity sums its couplings to the others by the heat flux, and we gave that sum's delta function a Gaussian's standard deviation of 1.7 meV, which is four spacings of the lower half of the modes. The modes have Bose–Einstein statistics, and the structure is frozen at every temperature. Anharmonicity, the long free paths of sound waves, any electrons' heat and a film's interfaces are left out.", "known_error": "It usually reads low, and it failed its check on films. For about 55 bulk oxide glasses at room temperature, it gave a median 0.8 of the measured value, and 0.65 to 1.1 for eight in ten. About a quarter of those were measured as diffusivities, which we multiplied by our own heat capacities. For 19 oxide and nitride films the median was 0.8 too, but that range was 0.5 to 1.6, and it predicted the changes between one laboratory's films no better than assuming none. In–Zn and In–Ga–Zn oxides read 0.45 to 0.75, and no oxide of Hf or Zr could be checked. Other temperatures are nearly unchecked, and the cold values can be much lower still, as Si₃N₄'s was at 100 K.", "cautions": ["Some of these results are doubtful; see the notes after them."], "at_300_k_w_per_m_k": 1.32, "along_x_y_and_z_at_300_k_w_per_m_k": [1.37, 1.39, 1.2], "by_temperature_w_per_m_k": {"100 K": 0.504, "150 K": 0.8, "200 K": 1.03, "250 K": 1.19, "300 K": 1.32, "400 K": 1.49, "500 K": 1.59, "600 K": 1.66}, "notes_on_the_results": {"cautions": ["In this cell, halving or doubling the Gaussian changes the value at 100 K by 12%."]}}, "dielectric_response": {"method": "Perturbation theory in r²SCAN+rVV10 by our DFT code, on a shifted 2×2×2 mesh, with the ions' part from the harmonic modes at Γ. One soft mode can dominate that part in a cell.", "known_error": "These weren't themselves checked against measurements. In 356 oxide cells both constants were a median 2% above those of a method in VASP, whose static constant erred by about 25% against measured oxides. That one was 1.6 to 1.8 times too high for five of nine films with much La or Zr, and only 0.4 to 0.6 of the four highest measured constants, those of Nb₂O₅, SrTa₂O₆, LaLuO₃ and a bismuth borate.", "electronic_dielectric_constant": 3.36, "static_dielectric_constant": 7.57, "mean_born_charges_e": {"Al": 2.83, "N": -2.27, "O": -1.91, "Si": 3.23}}, "run_times": ["r²SCAN+rVV10 relaxation, perturbation theory with a field and Allen–Feldman sums in our DFT code (102 atoms): 347 s on 16 vCPUs (AMD EPYC)."]}